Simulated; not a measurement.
{"formula": "NaLiCaCl4", "space_group": "Imma", "property": "effective masses", "method": {"name": "r²SCAN+rVV10 without spin–orbit coupling or phonons, as the bare bands' conductivity masses, averaged over each edge's carriers at 300 K", "program": "The DFT code and BoltzTraP2 26.3.1", "known_error": "In our tests against HSE06 with spin–orbit coupling, r²SCAN's mean masses were 8% off for the electrons of 12 semiconductors and 13% off for the holes of nine, which were mostly too light."}, "notes": ["A carrier's mass is the harmonic mean over directions.", "The distance to the next band is the least at one k-point, among the states within 0.1 eV of the edge.", "Values are capped at 50 mₑ. A heavier mass is only rough, and the interpolation's noise can make it far too light.", "The remaining notes are on the crystal's structure and ground state.", "The gap of a halide in r²SCAN+rVV10 is typically 25 to 35% too narrow, by our tests."], "structure": {"cell": {"a": 7.644, "b": 7.973, "c": 11}, "sites": [["Na", "4c", 0.25, 0.25, 0.25], ["Li", "4e", 0, 0.25, 0.6388], ["Ca", "4a", 0, 0, 0], ["Cl", "8h", 0, 0.0027, 0.2456], ["Cl", "8i", 0.2457, 0.25, 0.9984]], "relaxed_in": "r²SCAN+rVV10", "starting_structure": "a calculated one from the Alexandria database"}, "values": {"electron_mass_mₑ": 1.4, "electron_masses_by_direction_mₑ": {"along b": 0.7, "along a": 1.6, "along c": 14}, "electron_density_of_states_mass_mₑ": 2.0, "effective_density_of_conduction_states_at_300_K_per_cm3": 7.3e+19, "conduction_bottom_at": "Γ", "distance_to_the_next_conduction_band_eV": 0.14, "hole_mass_mₑ": 2.3, "hole_masses_by_direction_mₑ": {"along a": 0.88, "along c": 7.5, "along b": "over 50"}, "hole_density_of_states_mass_mₑ": 4.8, "effective_density_of_valence_states_at_300_K_per_cm3": 2.7e+20, "valence_top_at": "Γ", "distance_to_the_next_valence_band_eV": 0.0}, "ground_state": {"method": "r²SCAN+rVV10", "program": "dft", "energy_above_hull_meV_per_atom": 24, "magnetic_order": "none"}, "notes_on_the_results": {"notes": ["Holes, whose edge lies at Γ: 0.88 mₑ along a, 7.52 along c and 56 along b, with a harmonic mean of 2.34. Their density-of-states mass, with all bands and valleys, is 4.84 mₑ. At the edge's own wavevector, the next band lies 0.10 eV lower. Among the states within 0.1 eV of the edge, that vertical distance falls to zero."]}, "run_times": {"this_property": ["r²SCAN+rVV10 single point with band energies, 5 runs (14 atoms, 3×3×3 k-mesh): from 12 s (bands at 38 k-points) to 26 s (bands at 234 k-points) on 16 vCPUs (Intel Xeon), summing to 92 s.", "BoltzTraP2, band interpolation and Boltzmann transport (14 atoms, 11 bands, 493 irreducible k-points): 8 s on 4 vCPUs (AMD EPYC).", "Together these used 25 vCPU-minutes."]}}